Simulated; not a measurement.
{"formula": "MgGa2GeO6", "space_group": "C2/c", "property": "refractive index and optical absorption", "method": {"name": "r²SCAN by independent particles, moved to HSE06's gap, without excitons, local fields, phonons or spin–orbit coupling", "program": "dft", "known_error": "In our tests on 54 crystals with direct gaps over 1.2 eV, it missed the refractive index measured below the gap by 3% on average, while Abbe numbers were about a quarter too high, and absorption near the edge was often only half the measured."}, "notes": ["The remaining notes are on the crystal's structure and ground state.", "The gap in r²SCAN is typically 20 to 30% too narrow, by our tests."], "values": {"refractive_index_at_long_wavelengths": 1.77, "electronic_permittivity": 3.12, "refractive_index_at_589_nm": 1.79, "refractive_index_at_589_nm_by_polarisation": {"at 5° from a": 1.77, "along b": 1.79, "nearly perpendicular to the ab plane": 1.82}, "birefringence_at_long_wavelengths": 0.044, "birefringence_at_589_nm": 0.045, "abbe_number": 41, "onset_of_direct_absorption_at_1_per_μm_eV": 4.19, "onset_above_band_gap_eV": 0.11, "onset_of_direct_absorption_at_10_per_μm_eV": 5.49, "direct_absorption_at_589_nm_per_μm": 0, "efficiency_of_an_ideal_solar_cell_0.5_μm_thick_by_direct_absorption_percent": 0.0}, "structure": {"cell": {"a": 9.076, "b": 10.339, "c": 5.5, "beta": 114.21}, "sites": [["Mg", "4e", 0, 0.0986, 0.25], ["Ga", "8f", 0.1383, 0.4182, 0.1787], ["Ge", "4e", 0, 0.8155, 0.25], ["O", "8f", 0.1076, 0.2434, 0.0726], ["O", "8f", 0.1174, 0.4293, 0.4961], ["O", "8f", 0.1234, 0.0747, 0.6673]], "relaxed_in": "r²SCAN", "starting_structure": "a calculated one from the Alexandria database"}, "ground_state": {"method": "r²SCAN", "program": "dft", "energy_above_hull_meV_per_atom": 126, "magnetic_order": "none"}, "notes_on_the_results": {"notes": ["Every transition is moved up by 1.11 eV, which makes the least direct gap 4.08 eV, as in HSE06. That is also its band gap.", "The transition across r²SCAN's least direct gap, at Γ, is allowed: its Kane energy 2|p|²/m is 1.08 eV, as a mean over polarisations.", "Some polarisation reaches 1 per μm at 4.10 eV, and at 4.81 eV all of them do, a spread of 0.72 eV. The first polarisation lies at 38° from a and the last at 16° from c, 88° apart.", "The onsets share the error of HSE06's gap. In our tests on crystals other than halides to which it gave 4 to 6 eV, HSE06 missed 14 measured band gaps by 0.4 eV on average, nearly always too narrow, and 28 edges of absorption by as much, either way."]}, "run_times": {"this_property": ["HSE06 single point with band energies (20 atoms, 45 k-points, bands at 7 k-points): 31 s on 16 vCPUs (AMD EPYC).", "r²SCAN single point with independent-particle optics (20 atoms, 75 k-points, 140 bands, k·p interpolation between the k-points): 46 s on 4 vCPUs (AMD EPYC).", "r²SCAN single point with independent-particle optics (20 atoms, 75 k-points, 1 k-point for the optics, 30 empty bands): 18 s on 4 vCPUs (AMD EPYC).", "Together these used 13 vCPU-minutes."]}}